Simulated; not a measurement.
{"series": "A molecule breaks one of a surface atom's bonds (the proton's relay: none; the surface: Si(110), with one H on each top Si atom; the site: 1; the bond: to *Si (a back bond); the atom's end groups: F₂; the atom's bonds to the solid: 2; the earlier steps: 1 × HF)", "what_changes": "the etchant", "about": "These values are gathered from the members' own records, and the series may have further members that aren't given here. A pair of members is compared in the methods that have both. The methods disagree on it if two put it in opposite orders, each by more than any stated margin, and it's otherwise too close to tell if one is within that margin. Signs are counted likewise. A percentage is null where the mean size is within the margin. Agreement between methods doesn't show that they're right.", "quantities": [{"quantity": "the barrier from the lowest earlier minimum on the surface to the saddle, in eV", "methods_and_checks": [{"for": ["F₂", "H₂O₂"], "about": "Plane-wave PAW DFT on slabs in VASP 6.6.1, with no zero-point terms. A learned potential proposed the structures, r²SCAN+rVV10 converged them, and any other method is a single point on those. Where 17 saddles from the same search were set against experiments, mostly for small molecules on silicon and metals, r²SCAN+rVV10's energy from the gas was off by 0.38 eV on average (70% of their mean size), and too low in 16. Against seven measured activation energies of eliminations from silanes, halodisilanes and germanes in the gas, r²SCAN+rVV10 with zero-point terms was off by 0.18 eV on average (8%), and missed our mark on the changes between like reactions (0.28 eV off, or about 100% of their mean size). On those molecules ωB97M-V (7%) and CCSD(T) (5%) met our marks. The highest step of one atom's removal didn't predict the measured activation energies of eight whole etches of Si and SiO₂, and missed our mark. Three of those, all by halogens or their atoms, had a stage for which no path to a stable product was found, and the other five were off by 0.8 eV on average (about 80%). These checks, and any counts of repeated searches, are from calculations in our DFT code, another code. The quickest 26 of 28 steps that were searched afresh in both codes had the same sort of outcome, though in one a search found only a part of the path. Their r²SCAN+rVV10 barriers and other energies differed by a mean 0.018 eV (under 2%), and by at most 0.05 eV but for two reaction energies (0.13 and 0.28 eV), whose searches probably found different products. The other 2 weren't compared. RPBE has no dispersion term, so can put a state that dispersion binds, as it does a large adsorbed molecule, far too high. The methods' agreement is therefore also counted without it."}, {"for": ["HCl", "HF", "H₂O"], "about": "Plane-wave PAW DFT on slabs in VASP 6.6.1, with no zero-point terms. A learned potential proposed the structures, r²SCAN+rVV10 converged them, and any other method is a single point on those. Where 17 saddles from the same search were set against experiments, mostly for small molecules on silicon and metals, r²SCAN+rVV10's energy from the gas was off by 0.38 eV on average (70% of their mean size), and too low in 16. Against seven measured activation energies of eliminations from silanes, halodisilanes and germanes in the gas, r²SCAN+rVV10 with zero-point terms was off by 0.18 eV on average (8%), and missed our mark on the changes between like reactions (0.28 eV off, or about 100% of their mean size). On those molecules ωB97M-V (7%) and CCSD(T) (5%) met our marks. The highest step of one atom's removal didn't predict the measured activation energies of eight whole etches of Si and SiO₂, and missed our mark. Three of those, all by halogens or their atoms, had a stage for which no path to a stable product was found, and the other five were off by 0.8 eV on average (about 80%). These checks, and any counts of repeated searches, are from calculations in our DFT code, another code. The quickest 26 of 28 steps that were searched afresh in both codes had the same sort of outcome, though in one a search found only a part of the path. Their r²SCAN+rVV10 barriers and other energies differed by a mean 0.018 eV (under 2%), and by at most 0.05 eV but for two reaction energies (0.13 and 0.28 eV), whose searches probably found different products. The other 2 weren't compared. RPBE has no dispersion term, so can put a state that dispersion binds, as it does a large adsorbed molecule, far too high. The methods' agreement is therefore also counted without it. A value “on a cluster” is a hybrid's on the slab, corrected to the named method on a cluster that is cut from it, and so isn't independent of that hybrid's."}], "members": [{"member": "F₂", "note": "No path was found. A search for the etchant's first reaction there has a record of its own. Earlier steps pressed their atoms into a tight place, and the value includes the relief of any strain there."}, {"member": "HCl", "note": "Earlier steps pressed their atoms into a tight place, and the value includes the relief of any strain there.", "r²SCAN+rVV10": 1.86, "CCSD(T) on a cluster": 2.18, "HSE06-D3(BJ)": 1.89, "rev-vdW-DF2": 1.76, "RPBE": 2.08, "ωB97M-V on a cluster": 2.09}, {"member": "HF", "note": "Its own record lists a doubt. Earlier steps pressed their atoms into a tight place, and the value includes the relief of any strain there.", "r²SCAN+rVV10": 1.23, "CCSD(T) on a cluster": 1.56, "HSE06-D3(BJ)": 1.38, "rev-vdW-DF2": 1.23, "RPBE": 1.38, "ωB97M-V on a cluster": 1.43}, {"member": "H₂O", "note": "Its own record lists a doubt. Earlier steps pressed their atoms into a tight place, and the value includes the relief of any strain there.", "r²SCAN+rVV10": 0.84, "CCSD(T) on a cluster": 1.0, "HSE06-D3(BJ)": 0.85, "rev-vdW-DF2": 0.83, "RPBE": 0.97, "ωB97M-V on a cluster": 0.9}, {"member": "H₂O₂", "note": "No path was found. A search for the etchant's first reaction there has a record of its own. Earlier steps pressed their atoms into a tight place, and the value includes the relief of any strain there."}], "agreement": {"margin": 0.03, "all methods but CCSD(T) on a cluster and RPBE and ωB97M-V on a cluster": {"on_each_member's_sign": {"agree": 3, "disagree": 0}, "on_each_pair's_order": {"agree": 3, "disagree": 0}}, "all methods": {"on_each_member's_sign": {"agree": 3, "disagree": 0}, "on_each_pair's_order": {"agree": 3, "disagree": 0}}, "HSE06-D3(BJ) against r²SCAN+rVV10": {"on_each_member's_sign": {"agree": 3, "disagree": 0}, "on_each_pair's_order": {"agree": 3, "disagree": 0}, "mean_difference": 0.0633, "mean_absolute_difference_as_percent_of_the_mean_size": 4.8, "mean_absolute_difference_in_changes_between_members_as_percent_of_their_mean_size": 13.7}, "rev-vdW-DF2 against r²SCAN+rVV10": {"on_each_member's_sign": {"agree": 3, "disagree": 0}, "on_each_pair's_order": {"agree": 3, "disagree": 0}, "mean_difference": -0.0367, "mean_absolute_difference_as_percent_of_the_mean_size": 2.8, "mean_absolute_difference_in_changes_between_members_as_percent_of_their_mean_size": 9.8}, "CCSD(T) on a cluster against r²SCAN+rVV10": {"on_each_member's_sign": {"agree": 3, "disagree": 0}, "on_each_pair's_order": {"agree": 3, "disagree": 0}, "mean_difference": 0.27, "mean_absolute_difference_as_percent_of_the_mean_size": 20.6, "mean_absolute_difference_in_changes_between_members_as_percent_of_their_mean_size": 16.7}, "RPBE against r²SCAN+rVV10": {"on_each_member's_sign": {"agree": 3, "disagree": 0}, "on_each_pair's_order": {"agree": 3, "disagree": 0}, "mean_difference": 0.167, "mean_absolute_difference_as_percent_of_the_mean_size": 12.7, "mean_absolute_difference_in_changes_between_members_as_percent_of_their_mean_size": 8.8}, "ωB97M-V on a cluster against r²SCAN+rVV10": {"on_each_member's_sign": {"agree": 3, "disagree": 0}, "on_each_pair's_order": {"agree": 3, "disagree": 0}, "mean_difference": 0.163, "mean_absolute_difference_as_percent_of_the_mean_size": 12.5, "mean_absolute_difference_in_changes_between_members_as_percent_of_their_mean_size": 16.7}}}, {"quantity": "the largest rise on the whole way from the reactants to the products, any desorption included, in eV", "methods_and_checks": [{"for": ["F₂", "H₂O₂"], "about": "Plane-wave PAW DFT on slabs in VASP 6.6.1, with no zero-point terms. A learned potential proposed the structures, r²SCAN+rVV10 converged them, and any other method is a single point on those. Where 17 saddles from the same search were set against experiments, mostly for small molecules on silicon and metals, r²SCAN+rVV10's energy from the gas was off by 0.38 eV on average (70% of their mean size), and too low in 16. Against seven measured activation energies of eliminations from silanes, halodisilanes and germanes in the gas, r²SCAN+rVV10 with zero-point terms was off by 0.18 eV on average (8%), and missed our mark on the changes between like reactions (0.28 eV off, or about 100% of their mean size). On those molecules ωB97M-V (7%) and CCSD(T) (5%) met our marks. The highest step of one atom's removal didn't predict the measured activation energies of eight whole etches of Si and SiO₂, and missed our mark. Three of those, all by halogens or their atoms, had a stage for which no path to a stable product was found, and the other five were off by 0.8 eV on average (about 80%). These checks, and any counts of repeated searches, are from calculations in our DFT code, another code. The quickest 26 of 28 steps that were searched afresh in both codes had the same sort of outcome, though in one a search found only a part of the path. Their r²SCAN+rVV10 barriers and other energies differed by a mean 0.018 eV (under 2%), and by at most 0.05 eV but for two reaction energies (0.13 and 0.28 eV), whose searches probably found different products. The other 2 weren't compared. RPBE has no dispersion term, so can put a state that dispersion binds, as it does a large adsorbed molecule, far too high. The methods' agreement is therefore also counted without it."}, {"for": ["HCl", "HF", "H₂O"], "about": "Plane-wave PAW DFT on slabs in VASP 6.6.1, with no zero-point terms. A learned potential proposed the structures, r²SCAN+rVV10 converged them, and any other method is a single point on those. Where 17 saddles from the same search were set against experiments, mostly for small molecules on silicon and metals, r²SCAN+rVV10's energy from the gas was off by 0.38 eV on average (70% of their mean size), and too low in 16. Against seven measured activation energies of eliminations from silanes, halodisilanes and germanes in the gas, r²SCAN+rVV10 with zero-point terms was off by 0.18 eV on average (8%), and missed our mark on the changes between like reactions (0.28 eV off, or about 100% of their mean size). On those molecules ωB97M-V (7%) and CCSD(T) (5%) met our marks. The highest step of one atom's removal didn't predict the measured activation energies of eight whole etches of Si and SiO₂, and missed our mark. Three of those, all by halogens or their atoms, had a stage for which no path to a stable product was found, and the other five were off by 0.8 eV on average (about 80%). These checks, and any counts of repeated searches, are from calculations in our DFT code, another code. The quickest 26 of 28 steps that were searched afresh in both codes had the same sort of outcome, though in one a search found only a part of the path. Their r²SCAN+rVV10 barriers and other energies differed by a mean 0.018 eV (under 2%), and by at most 0.05 eV but for two reaction energies (0.13 and 0.28 eV), whose searches probably found different products. The other 2 weren't compared. RPBE has no dispersion term, so can put a state that dispersion binds, as it does a large adsorbed molecule, far too high. The methods' agreement is therefore also counted without it. A value “on a cluster” is a hybrid's on the slab, corrected to the named method on a cluster that is cut from it, and so isn't independent of that hybrid's."}], "members": [{"member": "F₂", "note": "No path was found. A search for the etchant's first reaction there has a record of its own. Earlier steps pressed their atoms into a tight place, and the value includes the relief of any strain there."}, {"member": "HCl", "note": "Earlier steps pressed their atoms into a tight place, and the value includes the relief of any strain there.", "r²SCAN+rVV10": 1.86, "CCSD(T) on a cluster": 2.18, "HSE06-D3(BJ)": 1.89, "rev-vdW-DF2": 1.76, "RPBE": 2.08, "ωB97M-V on a cluster": 2.09}, {"member": "HF", "note": "Its own record lists a doubt. Earlier steps pressed their atoms into a tight place, and the value includes the relief of any strain there.", "r²SCAN+rVV10": 1.23, "CCSD(T) on a cluster": 1.56, "HSE06-D3(BJ)": 1.38, "rev-vdW-DF2": 1.23, "RPBE": 1.38, "ωB97M-V on a cluster": 1.43}, {"member": "H₂O", "note": "Its own record lists a doubt. Earlier steps pressed their atoms into a tight place, and the value includes the relief of any strain there.", "r²SCAN+rVV10": 0.84, "CCSD(T) on a cluster": 1.0, "HSE06-D3(BJ)": 0.85, "rev-vdW-DF2": 0.83, "RPBE": 0.97, "ωB97M-V on a cluster": 0.9}, {"member": "H₂O₂", "note": "No path was found. A search for the etchant's first reaction there has a record of its own. Earlier steps pressed their atoms into a tight place, and the value includes the relief of any strain there."}], "agreement": {"margin": 0.03, "all methods but CCSD(T) on a cluster and RPBE and ωB97M-V on a cluster": {"on_each_member's_sign": {"agree": 3, "disagree": 0}, "on_each_pair's_order": {"agree": 3, "disagree": 0}}, "all methods": {"on_each_member's_sign": {"agree": 3, "disagree": 0}, "on_each_pair's_order": {"agree": 3, "disagree": 0}}, "HSE06-D3(BJ) against r²SCAN+rVV10": {"on_each_member's_sign": {"agree": 3, "disagree": 0}, "on_each_pair's_order": {"agree": 3, "disagree": 0}, "mean_difference": 0.0633, "mean_absolute_difference_as_percent_of_the_mean_size": 4.8, "mean_absolute_difference_in_changes_between_members_as_percent_of_their_mean_size": 13.7}, "rev-vdW-DF2 against r²SCAN+rVV10": {"on_each_member's_sign": {"agree": 3, "disagree": 0}, "on_each_pair's_order": {"agree": 3, "disagree": 0}, "mean_difference": -0.0367, "mean_absolute_difference_as_percent_of_the_mean_size": 2.8, "mean_absolute_difference_in_changes_between_members_as_percent_of_their_mean_size": 9.8}, "CCSD(T) on a cluster against r²SCAN+rVV10": {"on_each_member's_sign": {"agree": 3, "disagree": 0}, "on_each_pair's_order": {"agree": 3, "disagree": 0}, "mean_difference": 0.27, "mean_absolute_difference_as_percent_of_the_mean_size": 20.6, "mean_absolute_difference_in_changes_between_members_as_percent_of_their_mean_size": 16.7}, "RPBE against r²SCAN+rVV10": {"on_each_member's_sign": {"agree": 3, "disagree": 0}, "on_each_pair's_order": {"agree": 3, "disagree": 0}, "mean_difference": 0.167, "mean_absolute_difference_as_percent_of_the_mean_size": 12.7, "mean_absolute_difference_in_changes_between_members_as_percent_of_their_mean_size": 8.8}, "ωB97M-V on a cluster against r²SCAN+rVV10": {"on_each_member's_sign": {"agree": 3, "disagree": 0}, "on_each_pair's_order": {"agree": 3, "disagree": 0}, "mean_difference": 0.163, "mean_absolute_difference_as_percent_of_the_mean_size": 12.5, "mean_absolute_difference_in_changes_between_members_as_percent_of_their_mean_size": 16.7}}}, {"quantity": "the saddle's energy from the gas, in eV", "methods_and_checks": [{"for": ["F₂", "H₂O₂"], "about": "Plane-wave PAW DFT on slabs in VASP 6.6.1, with no zero-point terms. A learned potential proposed the structures, r²SCAN+rVV10 converged them, and any other method is a single point on those. Where 17 saddles from the same search were set against experiments, mostly for small molecules on silicon and metals, r²SCAN+rVV10's energy from the gas was off by 0.38 eV on average (70% of their mean size), and too low in 16. Against seven measured activation energies of eliminations from silanes, halodisilanes and germanes in the gas, r²SCAN+rVV10 with zero-point terms was off by 0.18 eV on average (8%), and missed our mark on the changes between like reactions (0.28 eV off, or about 100% of their mean size). On those molecules ωB97M-V (7%) and CCSD(T) (5%) met our marks. The highest step of one atom's removal didn't predict the measured activation energies of eight whole etches of Si and SiO₂, and missed our mark. Three of those, all by halogens or their atoms, had a stage for which no path to a stable product was found, and the other five were off by 0.8 eV on average (about 80%). These checks, and any counts of repeated searches, are from calculations in our DFT code, another code. The quickest 26 of 28 steps that were searched afresh in both codes had the same sort of outcome, though in one a search found only a part of the path. Their r²SCAN+rVV10 barriers and other energies differed by a mean 0.018 eV (under 2%), and by at most 0.05 eV but for two reaction energies (0.13 and 0.28 eV), whose searches probably found different products. The other 2 weren't compared. RPBE has no dispersion term, so can put a state that dispersion binds, as it does a large adsorbed molecule, far too high. The methods' agreement is therefore also counted without it."}, {"for": ["HCl", "HF", "H₂O"], "about": "Plane-wave PAW DFT on slabs in VASP 6.6.1, with no zero-point terms. A learned potential proposed the structures, r²SCAN+rVV10 converged them, and any other method is a single point on those. Where 17 saddles from the same search were set against experiments, mostly for small molecules on silicon and metals, r²SCAN+rVV10's energy from the gas was off by 0.38 eV on average (70% of their mean size), and too low in 16. Against seven measured activation energies of eliminations from silanes, halodisilanes and germanes in the gas, r²SCAN+rVV10 with zero-point terms was off by 0.18 eV on average (8%), and missed our mark on the changes between like reactions (0.28 eV off, or about 100% of their mean size). On those molecules ωB97M-V (7%) and CCSD(T) (5%) met our marks. The highest step of one atom's removal didn't predict the measured activation energies of eight whole etches of Si and SiO₂, and missed our mark. Three of those, all by halogens or their atoms, had a stage for which no path to a stable product was found, and the other five were off by 0.8 eV on average (about 80%). These checks, and any counts of repeated searches, are from calculations in our DFT code, another code. The quickest 26 of 28 steps that were searched afresh in both codes had the same sort of outcome, though in one a search found only a part of the path. Their r²SCAN+rVV10 barriers and other energies differed by a mean 0.018 eV (under 2%), and by at most 0.05 eV but for two reaction energies (0.13 and 0.28 eV), whose searches probably found different products. The other 2 weren't compared. RPBE has no dispersion term, so can put a state that dispersion binds, as it does a large adsorbed molecule, far too high. The methods' agreement is therefore also counted without it. A value “on a cluster” is a hybrid's on the slab, corrected to the named method on a cluster that is cut from it, and so isn't independent of that hybrid's."}], "members": [{"member": "F₂", "note": "No path was found. A search for the etchant's first reaction there has a record of its own. Earlier steps pressed their atoms into a tight place, and the value includes the relief of any strain there."}, {"member": "HCl", "note": "Earlier steps pressed their atoms into a tight place, and the value includes the relief of any strain there.", "r²SCAN+rVV10": 1.62, "CCSD(T) on a cluster": 1.97, "HSE06-D3(BJ)": 1.65, "rev-vdW-DF2": 1.53, "RPBE": 2.1, "ωB97M-V on a cluster": 1.87}, {"member": "HF", "note": "Its own record lists a doubt. Earlier steps pressed their atoms into a tight place, and the value includes the relief of any strain there.", "r²SCAN+rVV10": 0.93, "CCSD(T) on a cluster": 1.33, "HSE06-D3(BJ)": 1.13, "rev-vdW-DF2": 0.97, "RPBE": 1.31, "ωB97M-V on a cluster": 1.19}, {"member": "H₂O", "note": "Its own record lists a doubt. Earlier steps pressed their atoms into a tight place, and the value includes the relief of any strain there.", "r²SCAN+rVV10": 0.59, "CCSD(T) on a cluster": 0.81, "HSE06-D3(BJ)": 0.64, "rev-vdW-DF2": 0.61, "RPBE": 0.98, "ωB97M-V on a cluster": 0.7}, {"member": "H₂O₂", "note": "No path was found. A search for the etchant's first reaction there has a record of its own. Earlier steps pressed their atoms into a tight place, and the value includes the relief of any strain there."}], "agreement": {"margin": 0.03, "all methods but CCSD(T) on a cluster and RPBE and ωB97M-V on a cluster": {"on_each_member's_sign": {"agree": 3, "disagree": 0}, "on_each_pair's_order": {"agree": 3, "disagree": 0}}, "all methods": {"on_each_member's_sign": {"agree": 3, "disagree": 0}, "on_each_pair's_order": {"agree": 3, "disagree": 0}}, "HSE06-D3(BJ) against r²SCAN+rVV10": {"on_each_member's_sign": {"agree": 3, "disagree": 0}, "on_each_pair's_order": {"agree": 3, "disagree": 0}, "mean_difference": 0.0933, "mean_absolute_difference_as_percent_of_the_mean_size": 8.9, "mean_absolute_difference_in_changes_between_members_as_percent_of_their_mean_size": 16.5}, "rev-vdW-DF2 against r²SCAN+rVV10": {"on_each_member's_sign": {"agree": 3, "disagree": 0}, "on_each_pair's_order": {"agree": 3, "disagree": 0}, "mean_difference": -0.01, "mean_absolute_difference_as_percent_of_the_mean_size": 4.8, "mean_absolute_difference_in_changes_between_members_as_percent_of_their_mean_size": 12.6}, "CCSD(T) on a cluster against r²SCAN+rVV10": {"on_each_member's_sign": {"agree": 3, "disagree": 0}, "on_each_pair's_order": {"agree": 3, "disagree": 0}, "mean_difference": 0.323, "mean_absolute_difference_as_percent_of_the_mean_size": 30.9, "mean_absolute_difference_in_changes_between_members_as_percent_of_their_mean_size": 17.5}, "RPBE against r²SCAN+rVV10": {"on_each_member's_sign": {"agree": 3, "disagree": 0}, "on_each_pair's_order": {"agree": 3, "disagree": 0}, "mean_difference": 0.417, "mean_absolute_difference_as_percent_of_the_mean_size": 39.8, "mean_absolute_difference_in_changes_between_members_as_percent_of_their_mean_size": 9.7}, "ωB97M-V on a cluster against r²SCAN+rVV10": {"on_each_member's_sign": {"agree": 3, "disagree": 0}, "on_each_pair's_order": {"agree": 3, "disagree": 0}, "mean_difference": 0.207, "mean_absolute_difference_as_percent_of_the_mean_size": 19.7, "mean_absolute_difference_in_changes_between_members_as_percent_of_their_mean_size": 14.6}}}, {"quantity": "the reaction energy, in eV", "methods_and_checks": [{"for": ["F₂", "H₂O₂"], "about": "Plane-wave PAW DFT on slabs in VASP 6.6.1, with no zero-point terms. A learned potential proposed the structures, r²SCAN+rVV10 converged them, and any other method is a single point on those. Where 17 saddles from the same search were set against experiments, mostly for small molecules on silicon and metals, r²SCAN+rVV10's energy from the gas was off by 0.38 eV on average (70% of their mean size), and too low in 16. Against seven measured activation energies of eliminations from silanes, halodisilanes and germanes in the gas, r²SCAN+rVV10 with zero-point terms was off by 0.18 eV on average (8%), and missed our mark on the changes between like reactions (0.28 eV off, or about 100% of their mean size). On those molecules ωB97M-V (7%) and CCSD(T) (5%) met our marks. The highest step of one atom's removal didn't predict the measured activation energies of eight whole etches of Si and SiO₂, and missed our mark. Three of those, all by halogens or their atoms, had a stage for which no path to a stable product was found, and the other five were off by 0.8 eV on average (about 80%). These checks, and any counts of repeated searches, are from calculations in our DFT code, another code. The quickest 26 of 28 steps that were searched afresh in both codes had the same sort of outcome, though in one a search found only a part of the path. Their r²SCAN+rVV10 barriers and other energies differed by a mean 0.018 eV (under 2%), and by at most 0.05 eV but for two reaction energies (0.13 and 0.28 eV), whose searches probably found different products. The other 2 weren't compared. RPBE has no dispersion term, so can put a state that dispersion binds, as it does a large adsorbed molecule, far too high. The methods' agreement is therefore also counted without it."}, {"for": ["HCl", "HF", "H₂O"], "about": "Plane-wave PAW DFT on slabs in VASP 6.6.1, with no zero-point terms. A learned potential proposed the structures, r²SCAN+rVV10 converged them, and any other method is a single point on those. Where 17 saddles from the same search were set against experiments, mostly for small molecules on silicon and metals, r²SCAN+rVV10's energy from the gas was off by 0.38 eV on average (70% of their mean size), and too low in 16. Against seven measured activation energies of eliminations from silanes, halodisilanes and germanes in the gas, r²SCAN+rVV10 with zero-point terms was off by 0.18 eV on average (8%), and missed our mark on the changes between like reactions (0.28 eV off, or about 100% of their mean size). On those molecules ωB97M-V (7%) and CCSD(T) (5%) met our marks. The highest step of one atom's removal didn't predict the measured activation energies of eight whole etches of Si and SiO₂, and missed our mark. Three of those, all by halogens or their atoms, had a stage for which no path to a stable product was found, and the other five were off by 0.8 eV on average (about 80%). These checks, and any counts of repeated searches, are from calculations in our DFT code, another code. The quickest 26 of 28 steps that were searched afresh in both codes had the same sort of outcome, though in one a search found only a part of the path. Their r²SCAN+rVV10 barriers and other energies differed by a mean 0.018 eV (under 2%), and by at most 0.05 eV but for two reaction energies (0.13 and 0.28 eV), whose searches probably found different products. The other 2 weren't compared. RPBE has no dispersion term, so can put a state that dispersion binds, as it does a large adsorbed molecule, far too high. The methods' agreement is therefore also counted without it. A value “on a cluster” is a hybrid's on the slab, corrected to the named method on a cluster that is cut from it, and so isn't independent of that hybrid's."}], "members": [{"member": "F₂", "note": "Its own record lists a doubt. A search for the etchant's first reaction there has a record of its own. Earlier steps pressed their atoms into a tight place, and the value includes the relief of any strain there.", "r²SCAN+rVV10": -8.57, "HSE06-D3(BJ)": -8.28, "rev-vdW-DF2": -8.12, "RPBE": -7.99}, {"member": "HCl", "note": "Earlier steps pressed their atoms into a tight place, and the value includes the relief of any strain there.", "r²SCAN+rVV10": -1.49, "CCSD(T) on a cluster": -1.52, "HSE06-D3(BJ)": -1.38, "rev-vdW-DF2": -1.4, "RPBE": -1.29, "ωB97M-V on a cluster": -1.57}, {"member": "HF", "note": "Its own record lists a doubt. Earlier steps pressed their atoms into a tight place, and the value includes the relief of any strain there.", "r²SCAN+rVV10": -1.98, "CCSD(T) on a cluster": -2.03, "HSE06-D3(BJ)": -1.75, "rev-vdW-DF2": -1.81, "RPBE": -1.85, "ωB97M-V on a cluster": -2.03}, {"member": "H₂O", "note": "Its own record lists a doubt. Earlier steps pressed their atoms into a tight place, and the value includes the relief of any strain there.", "r²SCAN+rVV10": -1.59, "CCSD(T) on a cluster": -1.63, "HSE06-D3(BJ)": -1.4, "rev-vdW-DF2": -1.45, "RPBE": -1.37, "ωB97M-V on a cluster": -1.64}, {"member": "H₂O₂", "note": "Its own record lists a doubt. A search for the etchant's first reaction there has a record of its own. Earlier steps pressed their atoms into a tight place, and the value includes the relief of any strain there.", "r²SCAN+rVV10": -5.91, "HSE06-D3(BJ)": -5.65, "rev-vdW-DF2": -5.53, "RPBE": -5.18}], "agreement": {"margin": 0.03, "all methods but RPBE and CCSD(T) on a cluster and ωB97M-V on a cluster": {"on_each_member's_sign": {"agree": 5, "disagree": 0}, "on_each_pair's_order": {"agree": 9, "disagree": 0, "too_close_to_tell": 1}}, "all methods": {"on_each_member's_sign": {"agree": 5, "disagree": 0}, "on_each_pair's_order": {"agree": 9, "disagree": 0, "too_close_to_tell": 1}}, "HSE06-D3(BJ) against r²SCAN+rVV10": {"on_each_member's_sign": {"agree": 5, "disagree": 0}, "on_each_pair's_order": {"agree": 9, "disagree": 0, "too_close_to_tell": 1}, "mean_difference": 0.216, "mean_absolute_difference_as_percent_of_the_mean_size": 5.5, "mean_absolute_difference_in_changes_between_members_as_percent_of_their_mean_size": 2.3}, "rev-vdW-DF2 against r²SCAN+rVV10": {"on_each_member's_sign": {"agree": 5, "disagree": 0}, "on_each_pair's_order": {"agree": 10, "disagree": 0}, "mean_difference": 0.246, "mean_absolute_difference_as_percent_of_the_mean_size": 6.3, "mean_absolute_difference_in_changes_between_members_as_percent_of_their_mean_size": 5.2}, "RPBE against r²SCAN+rVV10": {"on_each_member's_sign": {"agree": 5, "disagree": 0}, "on_each_pair's_order": {"agree": 10, "disagree": 0}, "mean_difference": 0.372, "mean_absolute_difference_as_percent_of_the_mean_size": 9.5, "mean_absolute_difference_in_changes_between_members_as_percent_of_their_mean_size": 8.5}, "CCSD(T) on a cluster against r²SCAN+rVV10": {"on_each_member's_sign": {"agree": 3, "disagree": 0}, "on_each_pair's_order": {"agree": 3, "disagree": 0}, "mean_difference": -0.04, "mean_absolute_difference_as_percent_of_the_mean_size": 2.4, "mean_absolute_difference_in_changes_between_members_as_percent_of_their_mean_size": 4.1}, "ωB97M-V on a cluster against r²SCAN+rVV10": {"on_each_member's_sign": {"agree": 3, "disagree": 0}, "on_each_pair's_order": {"agree": 3, "disagree": 0}, "mean_difference": -0.06, "mean_absolute_difference_as_percent_of_the_mean_size": 3.6, "mean_absolute_difference_in_changes_between_members_as_percent_of_their_mean_size": 6.1}}}, {"quantity": "the adsorption energy, in eV", "methods_and_checks": [{"for": ["HCl", "HF", "H₂O"], "about": "Plane-wave PAW DFT on slabs in VASP 6.6.1, with no zero-point terms. A learned potential proposed the structures, r²SCAN+rVV10 converged them, and any other method is a single point on those. Where 17 saddles from the same search were set against experiments, mostly for small molecules on silicon and metals, r²SCAN+rVV10's energy from the gas was off by 0.38 eV on average (70% of their mean size), and too low in 16. Against seven measured activation energies of eliminations from silanes, halodisilanes and germanes in the gas, r²SCAN+rVV10 with zero-point terms was off by 0.18 eV on average (8%), and missed our mark on the changes between like reactions (0.28 eV off, or about 100% of their mean size). On those molecules ωB97M-V (7%) and CCSD(T) (5%) met our marks. The highest step of one atom's removal didn't predict the measured activation energies of eight whole etches of Si and SiO₂, and missed our mark. Three of those, all by halogens or their atoms, had a stage for which no path to a stable product was found, and the other five were off by 0.8 eV on average (about 80%). These checks, and any counts of repeated searches, are from calculations in our DFT code, another code. The quickest 26 of 28 steps that were searched afresh in both codes had the same sort of outcome, though in one a search found only a part of the path. Their r²SCAN+rVV10 barriers and other energies differed by a mean 0.018 eV (under 2%), and by at most 0.05 eV but for two reaction energies (0.13 and 0.28 eV), whose searches probably found different products. The other 2 weren't compared. RPBE has no dispersion term, so can put a state that dispersion binds, as it does a large adsorbed molecule, far too high. The methods' agreement is therefore also counted without it. A value “on a cluster” is a hybrid's on the slab, corrected to the named method on a cluster that is cut from it, and so isn't independent of that hybrid's."}, {"for": ["H₂O₂"], "about": "Plane-wave PAW DFT on slabs in VASP 6.6.1, with no zero-point terms. A learned potential proposed the structures, r²SCAN+rVV10 converged them, and any other method is a single point on those. Where 17 saddles from the same search were set against experiments, mostly for small molecules on silicon and metals, r²SCAN+rVV10's energy from the gas was off by 0.38 eV on average (70% of their mean size), and too low in 16. Against seven measured activation energies of eliminations from silanes, halodisilanes and germanes in the gas, r²SCAN+rVV10 with zero-point terms was off by 0.18 eV on average (8%), and missed our mark on the changes between like reactions (0.28 eV off, or about 100% of their mean size). On those molecules ωB97M-V (7%) and CCSD(T) (5%) met our marks. The highest step of one atom's removal didn't predict the measured activation energies of eight whole etches of Si and SiO₂, and missed our mark. Three of those, all by halogens or their atoms, had a stage for which no path to a stable product was found, and the other five were off by 0.8 eV on average (about 80%). These checks, and any counts of repeated searches, are from calculations in our DFT code, another code. The quickest 26 of 28 steps that were searched afresh in both codes had the same sort of outcome, though in one a search found only a part of the path. Their r²SCAN+rVV10 barriers and other energies differed by a mean 0.018 eV (under 2%), and by at most 0.05 eV but for two reaction energies (0.13 and 0.28 eV), whose searches probably found different products. The other 2 weren't compared. RPBE has no dispersion term, so can put a state that dispersion binds, as it does a large adsorbed molecule, far too high. The methods' agreement is therefore also counted without it."}], "members": [{"member": "HCl", "note": "Earlier steps pressed their atoms into a tight place, and the value includes the relief of any strain there.", "r²SCAN+rVV10": -0.24, "CCSD(T) on a cluster": -0.21, "HSE06-D3(BJ)": -0.24, "rev-vdW-DF2": -0.23, "RPBE": 0.01, "ωB97M-V on a cluster": -0.22}, {"member": "HF", "note": "Its own record lists a doubt. Earlier steps pressed their atoms into a tight place, and the value includes the relief of any strain there.", "r²SCAN+rVV10": -0.3, "CCSD(T) on a cluster": -0.23, "HSE06-D3(BJ)": -0.25, "rev-vdW-DF2": -0.26, "RPBE": -0.07, "ωB97M-V on a cluster": -0.24}, {"member": "H₂O", "note": "Its own record lists a doubt. Earlier steps pressed their atoms into a tight place, and the value includes the relief of any strain there.", "r²SCAN+rVV10": -0.25, "CCSD(T) on a cluster": -0.19, "HSE06-D3(BJ)": -0.21, "rev-vdW-DF2": -0.22, "RPBE": 0.01, "ωB97M-V on a cluster": -0.2}, {"member": "H₂O₂", "note": "Its own record lists a doubt. A search for the etchant's first reaction there has a record of its own. Earlier steps pressed their atoms into a tight place, and the value includes the relief of any strain there.", "r²SCAN+rVV10": -0.36, "HSE06-D3(BJ)": -0.28, "rev-vdW-DF2": -0.31, "RPBE": 0.02}], "agreement": {"margin": 0.03, "all methods but CCSD(T) on a cluster and RPBE and ωB97M-V on a cluster": {"on_each_member's_sign": {"agree": 4, "disagree": 0}, "on_each_pair's_order": {"agree": 3, "disagree": 0, "too_close_to_tell": 3}}, "all methods": {"on_each_member's_sign": {"agree": 1, "disagree": 0, "too_close_to_tell": 3}, "on_each_pair's_order": {"agree": 1, "disagree": 1, "too_close_to_tell": 4}}, "HSE06-D3(BJ) against r²SCAN+rVV10": {"on_each_member's_sign": {"agree": 4, "disagree": 0}, "on_each_pair's_order": {"agree": 3, "disagree": 0, "too_close_to_tell": 3}, "mean_difference": 0.0425, "mean_absolute_difference_as_percent_of_the_mean_size": 14.8, "mean_absolute_difference_in_changes_between_members_as_percent_of_their_mean_size": 61.0}, "rev-vdW-DF2 against r²SCAN+rVV10": {"on_each_member's_sign": {"agree": 4, "disagree": 0}, "on_each_pair's_order": {"agree": 4, "disagree": 0, "too_close_to_tell": 2}, "mean_difference": 0.0325, "mean_absolute_difference_as_percent_of_the_mean_size": 11.3, "mean_absolute_difference_in_changes_between_members_as_percent_of_their_mean_size": 31.7}, "RPBE against r²SCAN+rVV10": {"on_each_member's_sign": {"agree": 1, "disagree": 0, "too_close_to_tell": 3}, "on_each_pair's_order": {"agree": 2, "disagree": 1, "too_close_to_tell": 3}, "mean_difference": 0.28, "mean_absolute_difference_as_percent_of_the_mean_size": 97.4, "mean_absolute_difference_in_changes_between_members_as_percent_of_their_mean_size": 112.2}, "CCSD(T) on a cluster against r²SCAN+rVV10": {"on_each_member's_sign": {"agree": 3, "disagree": 0}, "on_each_pair's_order": {"agree": 1, "disagree": 0, "too_close_to_tell": 2}, "mean_difference": 0.0533, "mean_absolute_difference_as_percent_of_the_mean_size": 20.3, "mean_absolute_difference_in_changes_between_members_as_percent_of_their_mean_size": 66.7}, "ωB97M-V on a cluster against r²SCAN+rVV10": {"on_each_member's_sign": {"agree": 3, "disagree": 0}, "on_each_pair's_order": {"agree": 1, "disagree": 0, "too_close_to_tell": 2}, "mean_difference": 0.0433, "mean_absolute_difference_as_percent_of_the_mean_size": 16.5, "mean_absolute_difference_in_changes_between_members_as_percent_of_their_mean_size": 66.7}}}]}